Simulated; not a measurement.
{"formula": "Ag2MnGeS4", "space_group": "I-4", "property": "surface energy and band edges", "of": {"face": "(1 1 2)", "terminations": ["Ag2MnGe, with 2 S at 0.69 Å beneath it as cut", "S, with S at 0.17 Å and 2 S at 0.31 Å beneath it as cut"]}, "method": {"name": "r²SCAN on a slab", "program": "dft"}, "notes": ["The cut breaks 3.7 Ag–S (2.54 to 2.58 Å), 1.8 Ge–S (2.23 Å) and 1.8 Mn–S (2.41 Å) bonds per nm², for the two new faces together.", "The slab's two sides differ, so its energy and stress are their means, and any pair of numbers is in the order of the terminations.", "The slab is bare and stoichiometric. A learned potential (PET-OMat) chose its cut.", "The remaining notes are on the crystal's structure and ground state.", "r²SCAN can choose the wrong magnetic order, or give one to a crystal that really has none."], "caution": "Some of these results are doubtful; see the notes after them.", "structure": {"cell": {"a": 5.735, "c": 10.742}, "sites": [["Ag", "2a", 0, 0, 0], ["Ag", "2c", 0, 0.5, 0.25], ["Mn", "2b", 0, 0, 0.5], ["Ge", "2d", 0, 0.5, 0.75], ["S", "8g", 0.2147, 0.2654, 0.6301]], "relaxed_in": "r²SCAN", "starting_structure": "a calculated one, made by putting other elements into a structure from the Materials Project or the Crystallography Open Database and relaxing it with the learned potential PET-OMat", "slab": {"atoms": 96, "thickness_A": 19.4, "surface_cell": {"a": 8.11, "b": 13.46, "gamma": 90.0}}}, "values": {"mean_surface_energy_J_per_m2": null, "ionisation_energy_eV": null, "electron_affinity_eV": null}, "ground_state": {"method": "r²SCAN", "program": "dft", "energy_above_hull_meV_per_atom": 0, "magnetic_order": "antiferromagnetic"}, "notes_on_the_results": {"notes": ["As cut, the slab has an electric field inside, from a polar cut or from charge that passes between its sides, and it wasn't relaxed. Another termination of this face needn't have one. Such a field tilts a slab's levels, and makes its energy depend on its thickness. So its figures are unreliable, and none is given as a value.", "The remaining notes are on the crystal's structure and ground state.", "Without a U, the gap in r²SCAN of a compound with moments on an open d shell can be several times too narrow."], "on_the_method": {"known_error": "None applies, since it gives no value."}}, "run_times": {"this_property": ["The learned potential PET-OMat, first guess at the structure, which DFT may not use (16 atoms): 9 s on 4 vCPUs (AMD EPYC).", "The learned potential PET-OMat, screening and relaxations of candidate slabs, 6 runs: from 61 s (at most 96 atoms, 1 face) to 8.6 min (at most 96 atoms, 13 faces) on 16 vCPUs, summing to 16 min.", "r²SCAN single point, 21 runs (spin-polarised): from 34 s (32 atoms, 16 k-points, cell with vacuum) to 31 min (96 atoms, 35 k-points, cell with vacuum) on 16 vCPUs, summing to 2.0 h.", "r²SCAN single point, 6 runs (16 atoms, spin-polarised): from 21 s (36 k-points) to 55 s (108 k-points) on 4 vCPUs, summing to 3.6 min.", "r²SCAN single point (48 atoms, 12 k-points, spin-polarised, cell with vacuum): 5 s on one H100 GPU.", "r²SCAN single point, 2 runs (128 atoms, 25 k-points, spin-polarised, cell with vacuum): 20 to 22 min each on 32 vCPUs (Intel Xeon).", "r²SCAN relaxation in a fixed cell, 4 runs (spin-polarised, cell with vacuum): from 60 s (48 atoms, 4 k-points, 9 steps) to 5.3 min (80 atoms, 9 k-points, 6 steps) on 16 vCPUs, summing to 10 min.", "r²SCAN single point with band energies, 2 runs (80 atoms, bands at 17 k-points, spin-polarised, cell with vacuum): 5.6 min (6 k-points) and 7.9 min (12 k-points) on 16 vCPUs (AMD EPYC).", "r²SCAN single point with band energies (16 atoms, 18 k-points, bands at 1 k-point, spin-polarised): 18 s on 4 vCPUs (AMD EPYC).", "HSE06 single point with band energies (16 atoms, 18 k-points, bands at 4 k-points, spin-polarised): 68 s on 16 vCPUs (Intel Xeon).", "HSE06 single point, 2 runs (48 atoms, 4 k-points, spin-polarised, cell with vacuum): 3.5 to 7.8 min each on 16 vCPUs.", "Together these used 69 vCPU-hours and 5 s of an H100.", "These runs were for 9 cuts of its faces together."]}}